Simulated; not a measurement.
{"material": "AlN with Mg on 16.7% of the cation sites and Ti on 16.7% of the cation sites, as a (0001) film at +3% biaxial strain", "series": ["AlN with n Mg on cation sites and n Ti on cation sites, in a cell of 48 formula units, as a film at +3% strain: the number n changes", "AlN with 8 Mg on cation sites and 8 Ti on cation sites, in a cell of 48 formula units, as a film: the strain changes", "AlN with 8 X on cation sites and 8 Ti on cation sites, in a cell of 48 formula units, as a film at +3% strain: the element X changes", "AlN with 8 Mg on cation sites and 8 X on cation sites, in a cell of 48 formula units, as a film at +3% strain: the element X changes"], "method": "Plane-wave PAW DFT in our DFT code, with static nuclei, in a neutral periodic cell of 48 formula units, Al32Mg8Ti8N48. Structures were searched with the learned potential PET-MAD, which also proposed the steps, and relaxed on r²SCAN+rVV10's forces at the k-point (¼, ¼, ¼). Values in r²SCAN, PBEsol and LDA are each relaxed again in that functional, on its own lattice, and HSE06's are single points on the r²SCAN+rVV10 structures. Energies, gaps and charges are taken on four k-points that include Γ, after a search for lower electronic states, which also tries spin in the main method, and in the others if the gap is narrow. A gap is between the last filled and the first empty level there, a defect's included. The smooth cutoff is centred at 570 eV, or 510 eV in HSE06. The film is a bulk cell with no surfaces, whose plane is held at this strain from the same composition's stress-free wurtzite phase (positive is tensile). Its height is free. The cations are in one fixed quasi-random arrangement. Coordinations are Hoppe's effective ones, with their weighted bond lengths. The dopants' and vacancies' sites aren't searched again in the reversed state, so it can differ in energy. Uniform reversal is a climbing elastic band on which the columns of atoms along c are held in step. The atoms are otherwise free. A barrier is its top over the starting state. That top wasn't tested for a second unstable direction, so a lower way may lie beside it. The polarisation is half the charge that a reversal moves along c, by Berry phases. Those phases, and the images' and the reversed state's energies, are at (¼, ¼, ¼). The steepest slope is the field along c at which the band's own path would run downhill throughout. Nothing is relaxed in a field, so it only estimates the intrinsic coercive field. Real films switch by nuclei and moving walls, at lower fields. The free path holds no atoms, and its barrier depends on the cell's size. It was searched with PET-MAD, on which its way between the saddles rests. The other methods have only the saddle that is highest in the main one.", "known_errors": ["The checks against measurements give mean differences, for r²SCAN+rVV10 unless another method is named. Our marks were set beforehand. A value's is in brackets, and changes between compositions or stresses have to be within 50% of their size, with 80% going the right way.", "The polarisation, against the remanent one of AlScN, AlBN, AlYN, AlGdN, GaScN and ZnMgO films: 7% off on 15 values (mark 10%); the changes are 37% off; 6 of 6 go the right way. This met our marks.", "The steepest slope of a uniform reversal's energy against its polarisation, in stress-free cells, against alloy films' coercive fields: 4.0 times as large on 9 values (mark 50%). This missed our marks. In clamped AlScN it's 6 times. Films switch by nuclei and moving walls.", "That slope's relative changes, against those of coercive fields: the changes are 39% off; 12 of 14 go the right way. This met our marks.", "Barriers have no measured values. Other dopants weren't checked, nor the effects of vacancies.", "VASP's r²SCAN+rVV10 differs by 1% on 6 barriers (of 228 meV per formula unit on average).", "In undoped crystals, on 24 barriers (of 409 meV per formula unit on average), the differences from the RPA are 3% for r²SCAN+rVV10, 4% for r²SCAN, 8% for PBEsol, 4% for LDA and 2% for HSE06.", "The free path is searched twice, the second time harder, and the lower sound one is kept. ", "Our DFT code warns that the Berry phases' mesh is coarse, but 2×2×4 k-points changed 7 polarisations by 0.2% at most.", "Another quasi-random arrangement of the dopants changed 12 uniform barriers by 4% on average, and 19 meV per formula unit at most."], "starting_state": {"r²SCAN+rVV10": {"a_A": 3.281, "c_A": 4.835, "c_over_a": 1.474, "mean_u": 0.4019, "least_and_most_buckling_of_a_column_A": [0.3, 0.56], "volume_per_cation_site_A3": 22.54, "by_element": {"Al": {"coordination": 3.9, "bond_A": 1.915, "bader_charge_e": 2.49}, "Mg": {"coordination": 4.0, "bond_A": 2.081, "bader_charge_e": 1.7}, "Ti": {"coordination": 3.9, "bond_A": 1.94, "bader_charge_e": 2.05}, "N": {"coordination": 3.8, "bond_A": 1.937, "bader_charge_e": -2.29}}, "mean_stress_in_the_plane_GPa": 9.0}, "gap_eV": {"r²SCAN+rVV10": 1.74, "HSE06": 2.67}}, "uniform_reversal": {"by the layered hexagonal structure": {"motion": "Each buckled layer flattens, and buckles the other way.", "barrier_meV_per_formula_unit": {"r²SCAN+rVV10": 68.3, "r²SCAN": 78.6, "PBEsol": 44.9, "LDA": 34.6, "HSE06": 71.3}, "polarisation_uC_per_cm2": {"r²SCAN+rVV10": 105.5, "r²SCAN": 106.6, "PBEsol": 102.4, "LDA": 101.7}, "steepest_slope_as_a_field_there_and_back_MV_per_cm": {"r²SCAN+rVV10": [9.5, 9.1], "r²SCAN": [10.5, 10.0], "PBEsol": [6.9, 6.6], "LDA": [5.9, 5.6]}, "reversed_state's_energy_meV_per_formula_unit": {"r²SCAN+rVV10": -2.0, "r²SCAN": -1.7, "PBEsol": -2.4, "LDA": -2.8}, "r²SCAN+rVV10": {"anions'_mean_travel_against_the_cations_A": 0.945, "effective_charge_of_an_anion_over_that_travel_e": -3.14, "images": {"charge_switched_uC_per_cm2": [0.0, 8.2, 18.7, 31.6, 48.0, 70.2, 97.0, 132.6, 158.7, 178.1, 192.0, 202.5, 211.0], "energy_meV_per_formula_unit": [0.0, 5.0, 17.8, 34.9, 51.9, 64.6, 68.0, 64.0, 51.1, 32.7, 15.4, 2.9, -2.0], "largest_force_left_eV_per_A": 0.07}}, "top": {"r²SCAN+rVV10": {"a_A": 3.281, "c_A": 4.285, "c_over_a": 1.306, "mean_u": 0.4923, "least_and_most_buckling_of_a_column_A": [0.02, 0.06], "volume_per_cation_site_A3": 19.98, "by_element": {"Al": {"coordination": 4.2, "bond_A": 1.913, "bader_charge_e": 2.52}, "Mg": {"coordination": 4.6, "bond_A": 2.042, "bader_charge_e": 1.7}, "Ti": {"coordination": 4.4, "bond_A": 1.949, "bader_charge_e": 2.05}, "N": {"coordination": 4.3, "bond_A": 1.936, "bader_charge_e": -2.31}}, "mean_stress_in_the_plane_GPa": -11.3}, "gap_eV": {"r²SCAN+rVV10": 0.71, "HSE06": 1.53}}}}, "lowest_free_path_found": {"search": "PET-MAD relaxed 10 paths, towards 1 reversed state. The one that was kept, by its r²SCAN+rVV10 top, began as the route by the layered hexagonal structure, taken as a moving front. It has 13 high summits in PET-MAD, of which r²SCAN+rVV10 refined 1.", "barrier_meV_per_formula_unit": {"r²SCAN+rVV10": 55.0, "r²SCAN": 55.5, "LDA": 37.3, "HSE06": 54.5}, "r²SCAN+rVV10": {"barrier_eV_per_cell": 2.64, "barrier_over_the_lowest_uniform_one": 0.81, "columns_at_the_top": {"under a fifth of the way": 10, "on their way": 1, "over four fifths of the way": 13}}, "top": {"r²SCAN+rVV10": {"a_A": 3.281, "c_A": 4.75, "c_over_a": 1.448, "mean_u": 0.5158, "least_and_most_buckling_of_a_column_A": [-0.51, 0.52], "volume_per_cation_site_A3": 22.14, "by_element": {"Al": {"coordination": 3.9, "bond_A": 1.906, "bader_charge_e": 2.5}, "Mg": {"coordination": 4.0, "bond_A": 2.073, "bader_charge_e": 1.7}, "Ti": {"coordination": 4.0, "bond_A": 1.94, "bader_charge_e": 2.05}, "N": {"coordination": 3.8, "bond_A": 1.929, "bader_charge_e": -2.29}}, "mean_stress_in_the_plane_GPa": 5.0}, "gap_eV": {"r²SCAN+rVV10": 1.35, "HSE06": 2.25}}}, "changes": {"from": "AlN with Mg on 16.7% of the cation sites and Ti on 16.7% of the cation sites, as a (0001) film at 0% biaxial strain", "the barrier to uniform reversal by the layered hexagonal structure, in meV per formula unit": {"r²SCAN+rVV10": -184.7, "r²SCAN": -183.4, "PBEsol": -175.1, "LDA": -179.4, "HSE06": -182.3, "methods_agree_on_the_sign": "yes"}, "the barrier on the lowest free path found, in meV per formula unit": {"r²SCAN+rVV10": -13.6, "r²SCAN": -11.2, "LDA": -29.5, "HSE06": -11.4, "methods_agree_on_the_sign": "yes among these, but there is no value in PBEsol"}, "the polarisation that reverses by the layered hexagonal structure, in μC/cm²": {"r²SCAN+rVV10": -18.9, "r²SCAN": -17.9, "PBEsol": -20.8, "LDA": -23.0, "methods_agree_on_the_sign": "yes"}}, "r²SCAN+rVV10_structure_at_the_top_by_the_layered_hexagonal_structure": {"cell_A": [[9.844, 0.0, 0.0], [0.0, 11.366, 0.0], [0.0, 0.0, 8.57]], "fractional_positions": {"Al": "0.9989 0.0052 0.9787; 0.1659 0.2485 0.9797; 0.0026 0.1644 0.2288; 0.9936 0.0017 0.4760; 0.1658 0.2481 0.4753; 0.0006 0.1671 0.7260; 0.1616 0.4141 0.7247; 0.9941 0.6699 0.2291; 0.1680 0.9233 0.2276; 0.9964 0.4995 0.4775; 0.9921 0.6671 0.7252; 0.1654 0.9216 0.7271; 0.3335 0.1654 0.2340; 0.4998 0.4114 0.2281; 0.5015 0.2473 0.4878; 0.3338 0.5012 0.9680; 0.5045 0.7487 0.9609; 0.5018 0.9207 0.2218; 0.5098 0.7528 0.4945; 0.5033 0.9179 0.7343; 0.8349 0.2455 0.9710; 0.6642 0.1644 0.2290; 0.6691 0.9977 0.4756; 0.8325 0.2451 0.4845; 0.6690 0.1624 0.7273; 0.8349 0.4127 0.7249; 0.6648 0.4967 0.9637; 0.8335 0.9226 0.2156; 0.6685 0.4994 0.4922; 0.8284 0.7561 0.4808; 0.6738 0.6665 0.7327; 0.8345 0.9205 0.7392", "Mg": "0.1681 0.4141 0.2287; 0.3365 0.9995 0.9751; 0.3399 0.9996 0.4787; 0.3292 0.1626 0.7202; 0.5022 0.4165 0.7272; 0.3344 0.6728 0.7272; 0.6668 0.0004 0.9791; 0.8295 0.7550 0.9731", "Ti": "0.0010 0.4981 0.9767; 0.1645 0.7545 0.9725; 0.1605 0.7537 0.4817; 0.4985 0.2501 0.9656; 0.3385 0.6677 0.2253; 0.3328 0.4978 0.4898; 0.8300 0.4106 0.2304; 0.6687 0.6652 0.2221", "N": "0.0018 0.0013 0.2255; 0.1645 0.2420 0.2226; 0.9975 0.1670 0.4726; 0.1603 0.4185 0.4767; 0.0013 0.0031 0.7209; 0.1544 0.2553 0.7236; 0.9997 0.1689 0.9740; 0.1685 0.4183 0.9695; 0.9901 0.5059 0.2221; 0.1612 0.7510 0.2234; 0.9921 0.6641 0.4707; 0.1536 0.9128 0.4702; 0.9961 0.5014 0.7238; 0.1518 0.7540 0.7227; 0.0028 0.6625 0.9748; 0.1553 0.9147 0.9761; 0.3330 0.9989 0.2252; 0.5024 0.2499 0.2242; 0.3338 0.1790 0.4670; 0.5042 0.4171 0.4685; 0.3329 0.9855 0.7233; 0.5106 0.2451 0.7255; 0.3318 0.1762 0.9806; 0.4979 0.4223 0.9800; 0.3433 0.5046 0.2250; 0.5044 0.7496 0.2239; 0.3377 0.6715 0.4694; 0.5134 0.9088 0.4673; 0.3229 0.4983 0.7196; 0.5147 0.7503 0.7239; 0.3356 0.6675 0.9790; 0.5034 0.9042 0.9796; 0.6685 0.0022 0.2313; 0.8343 0.2456 0.2235; 0.6686 0.1674 0.4718; 0.8335 0.4136 0.4739; 0.6696 0.0002 0.7155; 0.8340 0.2493 0.7239; 0.6703 0.1746 0.9764; 0.8311 0.4125 0.9743; 0.6651 0.4936 0.2237; 0.8328 0.7536 0.2294; 0.6689 0.6620 0.4704; 0.8353 0.9172 0.4709; 0.6799 0.5033 0.7243; 0.8333 0.7521 0.7170; 0.6607 0.6572 0.9778; 0.8440 0.9238 0.9749"}}, "notes_on_the_results": {"doubts": ["In PBEsol no saddle was found near the free path's top, so it has no value there."]}, "run_times": ["one route's r²SCAN+rVV10 relaxations and elastic bands in our DFT code, with starts and steps from PET-MAD (96 atoms): 498 s on 8 vCPUs (AMD EPYC 9755).", "a search for paths with PET-MAD, and its r²SCAN+rVV10 saddles in our DFT code, 2 runs (96 atoms): 2,054 to 4,365 s each on 16 vCPUs (Intel Xeon 6975P-C).", "r²SCAN+rVV10 single points in our DFT code, with a search for lower electronic states and Bader charges (96 atoms): 759 s on 8 vCPUs (AMD EPYC 9755).", "the phases, bands and saddle relaxed again in r²SCAN, in our DFT code, with steps from PET-MAD (96 atoms): 624 s on 8 vCPUs (AMD EPYC 9755).", "r²SCAN single points in our DFT code, with a search for lower electronic states (96 atoms): 220 s on 8 vCPUs (AMD EPYC 9755).", "the phases, bands and saddle relaxed again in PBEsol, in our DFT code, with steps from PET-MAD (96 atoms): 476 s on 8 vCPUs (AMD EPYC 9755).", "PBEsol single points in our DFT code, with a search for lower electronic states (96 atoms): 232 s on 8 vCPUs (AMD EPYC 9755).", "the phases, bands and saddle relaxed again in LDA, in our DFT code, with steps from PET-MAD (96 atoms): 539 s on 8 vCPUs (AMD EPYC 9755).", "LDA single points in our DFT code, with a search for lower electronic states (96 atoms): 200 s on 8 vCPUs (AMD EPYC 9755).", "HSE06 single points in our DFT code, with a search for lower electronic states (96 atoms): 56 s on one H100.", "r²SCAN+rVV10 single points in our DFT code, with a search for lower electronic states and Berry phases (96 atoms): 591 s on 8 vCPUs (AMD EPYC 9755).", "r²SCAN single points in our DFT code, with a search for lower electronic states and Berry phases (96 atoms): 462 s on 8 vCPUs (AMD EPYC 9755).", "PBEsol single points in our DFT code, with a search for lower electronic states and Berry phases (96 atoms): 114 s on 8 vCPUs (AMD EPYC 9755).", "LDA single points in our DFT code, with a search for lower electronic states and Berry phases (96 atoms): 112 s on 8 vCPUs (AMD EPYC 9755)."]}